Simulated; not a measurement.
{"formula": "CrOF", "space_group": "Pmmn", "property": "altermagnetism and spin splitting", "method": {"name": "r²SCAN+U+rVV10 (U = 1 eV on Cr)", "program": "dft", "known_error": "Its classing of a given order agreed with a second analysis for all 137 antiferromagnets in our tests, so it is as sure as the calculated order and structure."}, "notes": ["The remaining notes are on the crystal's structure and ground state.", "In our tests on oxides, the gap in r²SCAN with a U missed measured ones by 0.5 eV on average, and was about as often too wide as too narrow.", "r²SCAN+U+rVV10 can choose the wrong magnetic order, or give one to a crystal that really has none."], "structure": {"origin_choice": 2, "cell": {"a": 2.993, "b": 3.878, "c": 5.535}, "sites": [["Cr", "2a", 0.25, 0.25, 0.1555], ["O", "2b", 0.25, 0.75, 0.0819], ["F", "2b", 0.25, 0.75, 0.6213]], "relaxed_in": "r²SCAN+U+rVV10 (U = 1 eV on Cr)", "starting_structure": "a calculated one from the Materials Project"}, "values": {"is_altermagnet": false, "largest_spin_moment_within_a_sphere_μB": 2.45}, "ground_state": {"method": "r²SCAN+U+rVV10", "program": "dft", "energy_above_hull_meV_per_atom": 43, "magnetic_order": "antiferromagnetic"}, "notes_on_the_results": {"notes": ["In the calculated order, spins are parallel out to 3.88 Å, and opposed in all of the Cr–Cr pairs at 4.53 Å and in none at 4.90 Å. The real crystal's pattern can be another.", "It isn't an altermagnet, since a translation takes one spin's atoms to the other's, which makes the two spins' bands the same at every k-point. None of the orders that were searched is one.", "The remaining notes are on the crystal's structure and ground state.", "An estimate puts this formula's other structure higher. It rests on a stored DFT result in the DFT code's r²SCAN+U, shifted by a fit to the scale of the DFT code's r²SCAN+U+rVV10. Only the shift depends on a structure that a learned potential relaxed."]}}